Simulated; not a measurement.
{"formula": "ZnNpO4", "space_group": "Cmmm", "property": "electric field gradients and quadrupole couplings", "method": {"name": "r²SCAN+U (U = 1 eV on Np)", "program": "dft", "known_error": "In our tests on 74 crystals, none a known magnet or with a U, 83 quadrupole couplings lay typically 10% from the measured ones, but small ones can be far off, and in four salts with nearly degenerate d orbitals Fe's Mössbauer splittings were mostly 1.6 to 3 times too large."}, "notes": ["The gradients are for atoms at rest. Vzz is the tensor's principal value of largest size. A coupling is the size of eQVzz/h, for the isotope's tabulated quadrupole moment Q (Stone, IAEA, INDC(NDS)-0833, 2021). A site's number counts its element's sites in the structure's order.", "Spin–orbit coupling is left out, which can move the gradients at and beside Np. In our tests it moved some heavy elements' by next to nothing, and Bi's in Bi₂Se₃ by over half.", "The gradients are those of the magnetic state, whose order, uneven filling of the orbitals or slight distortion can give a site a gradient or an asymmetry that the structure's symmetry forbids. Where it makes a site's atoms differ, the largest is given. An NQR line leaves out the hyperfine field of that order, which would split it.", "The remaining notes are on the crystal's structure and ground state.", "The ground state's moments on neptunium are the spins alone, without the orbital moments that spin–orbit coupling brings. The real moments on neptunium, and their order, may be quite different, or they may vanish.", "With spin–orbit coupling a gap in r²SCAN+U is usually too narrow, so it needn't be nearer the real one than the gap without.", "r²SCAN+U can choose the wrong magnetic order, or give one to a crystal that really has none."], "caution": "Some of these results are doubtful; see the notes after them.", "values": {"sites": {"Zn": {"Vzz_1e21_V_per_m2": -8.12, "asymmetry": 0.32, "Vzz_axis": "along b (towards a neighbouring O)", "isotope": "67Zn", "quadrupole_coupling_size_MHz": 24.0, "highest_NQR_line_MHz": 7.05}, "Np": {"Vzz_1e21_V_per_m2": null}, "O1": {"Vzz_1e21_V_per_m2": 3.98, "asymmetry": 0.81, "isotope": "17O", "quadrupole_coupling_size_MHz": 2.46, "highest_NQR_line_MHz": 0.672}, "O2": {"Vzz_1e21_V_per_m2": -6.34, "asymmetry": 0.44, "isotope": "17O", "quadrupole_coupling_size_MHz": 3.92, "highest_NQR_line_MHz": 1.14}}}, "structure": {"cell": {"a": 6.525, "b": 6.493, "c": 3.491}, "sites": [["Zn", "2a", 0, 0, 0], ["Np", "2c", 0.5, 0, 0.5], ["O", "4h", 0.2079, 0, 0.5], ["O", "4i", 0, 0.3017, 0]], "relaxed_in": "r²SCAN+U (U = 1 eV on Np)", "starting_structure": "a calculated one, made by putting other elements into a structure from the Materials Project or the Crystallography Open Database and relaxing it with the learned potential PET-OMat"}, "ground_state": {"method": "r²SCAN+U", "program": "dft", "energy_above_hull_meV_per_atom": 0, "magnetic_order": "antiferromagnetic"}, "notes_on_the_results": {"notes": ["In 10²¹ V/m², Vzz comes out as −81.8 (asymmetry 0.23) at Np. That isn't given as a value, since the f shell may be partly filled, and this calculation can't be relied on for which of its orbitals are filled.", "Where the asymmetry is near 1, Vzz's sign and axis say little.", "The remaining notes are on the crystal's structure and ground state.", "The electrons with a U may settle in several states, and this is the lowest that a search found in this cell."]}, "run_times": {"this_property": ["r²SCAN+U single point with electric field gradients (12 atoms, 256 k-points, spin-polarised): 32 s on 16 vCPUs (Intel Xeon)."]}}